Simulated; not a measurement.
{"formula": "RbHgNpTe3", "space_group": "Cmcm", "property": "effective masses", "method": {"name": "r²SCAN+rVV10 without spin–orbit coupling or phonons, as the bare bands' conductivity masses, averaged over each edge's carriers at 300 K", "program": "The DFT code and BoltzTraP2 26.3.1", "known_error": "We have no test on magnets or on f bands, whose masses depend strongly on the functional."}, "notes": ["A carrier's mass is the harmonic mean over directions.", "The distance to the next band is the least at one k-point, among the states within 0.1 eV of the edge.", "A density-of-states mass is that of one band with both spins which would hold as many carriers.", "The moments are held in their order, which a real crystal may have lost at 300 K. Another order, even of nearly the same energy, can halve or double a heavy mass.", "In reality an actinide's 5f bands are much changed by spin–orbit coupling and by correlation, which are left out, so the figures for any edge that is made of them are only a rough guide.", "The remaining notes are on the crystal's structure and ground state.", "A partly filled 5f shell has several states in r²SCAN, and a calculation can end in one that is up to 0.1 eV per atom above the lowest, with another gap and another ranking of the magnetic orders.", "The ground state's moments on neptunium are the spins alone, without the orbital moments that spin–orbit coupling brings. The real moments on neptunium, and their order, may be quite different, or they may vanish.", "The ground state's two gaps alone don't show whether spin–orbit coupling has inverted the bands.", "With moments on an open 5f shell, the gap in r²SCAN+rVV10 was typically one to two thirds of HSE06's in our tests, both without spin–orbit coupling, which may narrow them.", "With spin–orbit coupling a gap in r²SCAN+rVV10 is usually too narrow, unless the bands are inverted, so it needn't be nearer the real one than the gap without.", "r²SCAN+rVV10 can choose the wrong magnetic order, or give one to a crystal that really has none."], "caution": "Some of these results are doubtful; see the notes after them.", "structure": {"cell": {"a": 4.56, "b": 15.909, "c": 11.896}, "sites": [["Rb", "4c", 0, 0.2473, 0.25], ["Hg", "4c", 0, 0.5418, 0.25], ["Np", "4a", 0, 0, 0], ["Te", "4c", 0, 0.9274, 0.25], ["Te", "8f", 0, 0.3659, 0.5504]], "relaxed_in": "r²SCAN+rVV10", "starting_structure": "a calculated one from the Open Quantum Materials Database"}, "values": {"electron_mass_mₑ": 0.31, "electron_masses_by_direction_mₑ": {"along a": 0.2, "along c": 0.36, "along b": 0.57}, "electron_density_of_states_mass_mₑ": 0.21, "effective_density_of_conduction_states_at_300_K_per_cm3": 2.3e+18, "conduction_bottom_at": "Γ", "distance_to_the_next_conduction_band_of_its_spin_eV": 0.6, "distance_to_the_conduction_bottom_of_the_other_spin_eV": 0.06, "hole_mass_mₑ": 0.59, "hole_masses_by_direction_mₑ": {"along c": 0.35, "along a": 0.51, "along b": 3.4}, "hole_density_of_states_mass_mₑ": 0.82, "effective_density_of_valence_states_at_300_K_per_cm3": 1.9e+19, "valence_top_at": "Γ", "distance_to_the_next_valence_band_of_its_spin_eV": 0.0, "distance_to_the_valence_top_of_the_other_spin_eV": 0.87}, "ground_state": {"method": "r²SCAN+rVV10", "program": "dft", "energy_above_hull_meV_per_atom": 0, "magnetic_order": "ferromagnetic", "kind_of_order_is_decided_in_this_method": false}, "notes_on_the_results": {"notes": ["The gap of these bands, 0.53 eV, is well under HSE06's, 1.21, so a light band's mass is probably too light.", "The remaining notes are on the crystal's structure and ground state.", "The crystal's relaxation began in space group P2_1/m with 12 atoms in the primitive cell, and ended within 0.03 Å of the higher symmetry of space group Cmcm.", "The magnetic order is undecided, since the lowest states are too close to rank with confidence.", "The gap depends on the order: in r²SCAN+rVV10 and on the same k-points, another state, with opposed spins and no net moment, has a gap that is 0.07 eV wider."]}, "run_times": {"this_property": ["r²SCAN+rVV10 single point with band energies, 6 runs (12 atoms, 96 k-points, spin-polarised): from 1.9 min (bands at 52 k-points) to 3.6 min (bands at 320 k-points) on 16 vCPUs (Intel Xeon), summing to 18 min.", "BoltzTraP2, band interpolation and Boltzmann transport (12 atoms, 7 bands, 743 irreducible k-points): 23 s on 4 vCPUs (Intel Xeon).", "Together these used 4.8 vCPU-hours."]}}